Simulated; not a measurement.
{"formula": "BaCaFe4O7", "space_group": "Cc", "property": "band gap", "method": {"name": "HSE06, without phonons or spin–orbit coupling", "program": "dft", "known_error": "In our tests on 44 magnetic insulators of 3d metals, HSE06 missed the measured gap, mostly an edge of absorption, by 0.7 eV on average, and was usually too wide."}, "notes": ["The least direct gap is taken within one spin.", "Coordinates of k are in the reciprocal axes of the conventional cell.", "The remaining notes are on the crystal's structure and ground state.", "r²SCAN+U can choose the wrong magnetic order, or give one to a crystal that really has none."], "caution": "The crystal's structure or ground state is in some doubt; see the notes after the results.", "structure": {"cell": {"a": 6.485, "b": 10.866, "c": 10.36, "beta": 90.31}, "sites": [["Ba", "4a", 0, 0.1668, 0], ["Ca", "4a", 0.0009, 0.1658, 0.3778], ["Fe", "4a", 0.0058, 0.5036, 0.9451], ["Fe", "4a", 0.2593, 0.088, 0.6833], ["Fe", "4a", 0.2719, 0.423, 0.1772], ["Fe", "4a", 0.4812, 0.1743, 0.1937], ["O", "4a", 0.0364, -0.0081, 0.7308], ["O", "4a", 0.2361, 0.2523, 0.7408], ["O", "4a", 0.2756, 0.2691, 0.2726], ["O", "4a", 0.2833, 0.4655, 0.9955], ["O", "4a", 0.2829, 0.1022, 0.5051], ["O", "4a", 0.4215, 0.1703, 0.0164], ["O", "4a", 0.4978, -0.0028, 0.7445]], "relaxed_in": "r²SCAN+U (U = 2.5 eV on Fe)", "starting_structure": "a calculated one from the Materials Project"}, "values": {"band_gap_eV": 2.06, "gap_type": "indirect, but nearly direct", "valence_top_at": "zone-boundary point k = (0, 1, 0)", "conduction_bottom_at": "Γ", "least_direct_gap_eV": 2.08, "least_direct_gap_at": "Γ", "sizes_of_the_largest_moments_within_atomic_spheres_μB": {"Fe": 3.74, "O": 0.26}}, "ground_state": {"method": "r²SCAN+U", "program": "dft", "energy_above_hull_meV_per_atom": 32, "band_gap_eV": 1.51, "magnetic_order": "ferrimagnetic"}, "notes_on_the_results": {"notes": ["Both edges belong to the spin of the negative moments.", "The remaining notes are on the crystal's structure and ground state.", "The lowest calculated mixture of competing phases rests on the fitted energy of Fe, with which that metal's compounds are usually off by 0.1 eV for each of its atoms, and seldom by over 0.3. Alloys and other metal-rich compounds of Fe are left out in r²SCAN+U, and one of them might lower the mixture.", "Its opposed Fe moments are equal, as in an antiferromagnet, and it counts as ferrimagnetic only because no symmetry relates their sites."]}, "run_times": {"this_property": ["HSE06 single point with band energies (26 atoms, 24 k-points, bands at 4 k-points, spin-polarised): 6.9 min on 16 vCPUs (Intel Xeon)."]}}